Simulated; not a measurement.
{"formula": "Rb2TlRhF6", "space_group": "Fm-3m", "property": "spin–orbit splittings at the band edges", "method": {"name": "r²SCAN with spin–orbit coupling", "program": "dft", "known_error": "In our tests on 11 semiconductors with no atom heavier than tellurium, r²SCAN's split-off energies were typically 5% under the measured ones (in Carrier and Wei, arXiv:cond-mat/0403409), while its gaps are usually too narrow, and its spin splittings have had only one test against measurement (Sakano et al., arXiv:1205.3005)."}, "notes": ["The bands, and so the gap, were made self-consistent with spin–orbit coupling, with no atom moved.", "The crystal has an inversion, which with time reversal keeps every level twofold, so no band's spins are split.", "The remaining notes are on the crystal's structure and ground state.", "In our tests on compounds of Rh, Ir, Pd, Pt or Au with oxygen or a halogen, the gap in r²SCAN was typically 30 to 50% narrower than HSE06's, which may itself be too wide.", "With spin–orbit coupling a gap in r²SCAN is usually too narrow, so it needn't be nearer the real one than the gap without."], "caution": "The crystal's structure or ground state is in some doubt; see the notes after the results.", "values": {"r²SCAN_gap_without_the_coupling_eV": 2.57, "r²SCAN_gap_with_the_coupling_eV": 2.35, "valence_top_at": "X", "conduction_bottom_at": "L", "valence_split_off_energy_eV": 0.24, "valence_spin_splitting_meV": 0, "valence_spin_splitting_coefficient_α_eV_Å": 0, "conduction_spin_splitting_meV": 0, "conduction_spin_splitting_coefficient_α_eV_Å": 0}, "structure": {"cell": {"a": 9.095}, "sites": [["Rb", "8c", 0.25, 0.25, 0.25], ["Tl", "4a", 0, 0, 0], ["Rh", "4b", 0.5, 0.5, 0.5], ["F", "24e", 0.2817, 0, 0]], "relaxed_in": "r²SCAN", "starting_structure": "a calculated one from the Materials Project"}, "ground_state": {"method": "r²SCAN", "program": "dft", "energy_above_hull_meV_per_atom": 11, "magnetic_order": "none"}, "notes_on_the_results": {"notes": ["Without the coupling, the valence edge at X has three levels within 112 meV. With it, the second pair of levels there lies 205 meV lower than the first, and the third 296 meV lower. That fits one threefold level which the crystal field has split, with a split-off energy of 236 meV, though the levels' orbitals weren't examined. The coupling has the reverse of its sign in p orbitals, so papers often give this energy a minus sign.", "Without the coupling, the conduction edge isn't a threefold level that lies clear of the other bands, so it gets no split-off energy.", "The remaining notes are on the crystal's structure and ground state.", "The crystal lies 11 meV per atom above another structure of this formula, one from OQMD in space group C2/m."]}, "run_times": {"this_property": ["r²SCAN+SOC single point with band energies (10 atoms, 4×4×4 k-mesh, with a search for the band edges over many further k-points): 7 s on 16 vCPUs (AMD EPYC)."]}}